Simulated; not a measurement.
{"formula": "ZnSO4", "space_group": "Pnma", "property": "large polarons", "method": {"name": "r²SCAN, by Fröhlich's model and Feynman's solution of it, from the band masses, the Born charges and the vibrations at Γ", "program": "dft", "known_error": "In our tests on six simple semiconductors and halides, the electrons' coupling lay within 20% of the value that follows from measurements in five (listed by Devreese, arXiv:cond-mat/0004497) and was half of it in CuCl (whose measured phonon we took from memory), and holes, edges of d or f bands and compounds of Pb, Bi or Po weren't tested."}, "notes": ["The remaining notes are on the crystal's structure and ground state.", "The gap in r²SCAN is typically 20 to 30% too narrow, by our tests."], "structure": {"cell": {"a": 8.615, "b": 6.678, "c": 4.763}, "sites": [["Zn", "4a", 0, 0, 0], ["S", "4c", 0.1785, 0.25, 0.4709], ["O", "4c", 0.1261, 0.25, 0.7676], ["O", "4c", 0.353, 0.25, 0.453], ["O", "8d", 0.125, 0.0663, 0.3331]], "relaxed_in": "r²SCAN", "starting_structure": "a measured one from the Crystallography Open Database"}, "values": {"electron_frohlich_coupling": null, "electron_polaron_binding_meV": null, "electron_polaron_mass_m_e": null, "hole_frohlich_coupling": null, "hole_polaron_binding_meV": null, "hole_polaron_mass_m_e": null, "mean_longitudinal_polar_phonon_meV": null}, "ground_state": {"method": "r²SCAN", "program": "dft", "energy_above_hull_meV_per_atom": 0, "magnetic_order": "none"}, "notes_on_the_results": {"notes": ["A vibration at Γ is imaginary, at 43i cm⁻¹, so the crystal would distort. That vibration's kinetic energy is 91% Zn. The model can't be solved with that vibration. ε∞, which doesn't depend on the vibrations, is 2.86."]}, "run_times": {"this_property": ["r²SCAN DFPT Γ-point phonons, permittivity and Born charges with their ground state (24 atoms, 36 k-points, further k-points of its own for the field's response): 46 s on 16 vCPUs (AMD EPYC).", "r²SCAN single point with band energies, 2 runs (24 atoms, 36 k-points, bands at 56 k-points): 9 to 11 s each on 16 vCPUs (AMD EPYC).", "r²SCAN single point with band energies, 2 runs (24 atoms, 36 k-points, bands at 10 k-points): 9 to 11 s each on 4 vCPUs (AMD EPYC).", "Together these used 19 vCPU-minutes."]}}